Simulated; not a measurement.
{"step": "(CH3)2NNH2* → CH3N(CH2)NH2* + H*", "covered_by": "NH*, 10 in the cell, or 9.8 a nm²", "face": "Ru(0001)", "about": "Part of a network of reactions for the thermal atomic layer deposition of Ru on itself. The slab was cut from the crystal at rev-vdW-DF2's lattice (a = 2.711, c = 4.276 Å), and is 6.4 Å thick, with its lowest 50% of atoms held. In rev-vdW-DF2's tests of this slab with Cl, CO and an adatom, a finer k-mesh than the energies' moved an energy of adsorption by up to 0.01 eV (0.5%), a wider cell (where the site was the same) by 0.01 eV (0.6%), and more held layers by 0.07 eV (3.3%), where the percentages are of those energies' mean size.", "method": "Plane-wave PAW DFT in our DFT code. rev-vdW-DF2 made the structures and vibrations, from starts that learned potentials proposed, and r²SCAN+rVV10, optB88-vdW and RPBE are single points on those structures. optB88-vdW is close kin to rev-vdW-DF2, so their agreement shows little. RPBE has no dispersion, so it binds large fragments too weakly, to the slab and to each other. A star marks what is adsorbed. Energies are electronic, with no zero-point energy unless they say so. PET-MAD ran with D3 dispersion. The slab is Ru64, with its lowest 32 atoms held, in a cell of 1.02 nm² by 25 Å, with a dipole correction. Its k-mesh is 2×2 shifted for structures and 3×3 shifted for energies, which are extrapolated from a Gaussian smearing of 0.2 eV. Each energy had a search for lower electronic states. rev-vdW-DF2's also tested for a magnet, and the other methods have spin only where it found one. In a bond or a structure the slab's atoms are marked (s) and the layer's (l), and z is from the slab's highest atom under the layer alone. Atoms count as bonded within 1.22 times the sum of their covalent radii plus 0.1 Å, and hollows of different stacking aren't told apart. Wavenumbers are with the slab held still, so by the reduced mass the stretch of a bond to one of its atoms is too low, by up to about half where that atom is much the lighter. The layer is held still too, so the stretch of a heavy atom's bond to one of its light atoms can be several times too low. The layer's copies are spectators, and whatever the equation names is added to them. Every structure has that same count, which stay whole on the slab but are arranged anew, and its energy is taken against the layer alone, as its own search arranged it, which needn't be the lowest way. What is added can squeeze the spectators into the rest of a small cell, which can cost more than on a wide face at this coverage. Only a metal atom that is added, bare or in a complex, may bond to spectators, and not if one of its ligands is their like. Any other bond to one counts as another species, and so as another step. Whether such a layer would form, or last at a process's temperature, isn't tested here. Each reactant and product is at its lowest found, in a cell of its own with the whole layer.", "the_layer_alone_in_rev-vdW-DF2": {"copies_by_their_bonds": {"N to 3 Ru": 10}}, "search": "The learned potential PET-MAD began 18 scans and 40 guesses with the bonds half made, tried tops in 112 further arrangements of the spectators, and refined the lowest. DFT tried 2 of its lowest paths, and a lower one may exist. Moves between sites, of the spectators too, are taken to be faster than the step.", "known_errors": ["Against 15 barriers of small molecules on Ru, Rh, Ir and NiAl, derived from measurements (three are those of functionals that match molecular beams, one of them RPBE), the mean absolute error was 0.41 eV (46% of the mean size) in rev-vdW-DF2, 0.50 (55%) in r²SCAN+rVV10, 0.35 (39%) in optB88-vdW and 0.16 (18%) in RPBE. On average rev-vdW-DF2 put the 7 from the gas 0.56 eV (77%) too low, the 5 splittings on the surface 0.29 eV (31%) too low and the 3 recombinations 0.28 eV (22%) too high. In rev-vdW-DF2, 29 differences between them of over 0.2 eV (0.87 on average) were 58% off, and 86% had the right sign. So rev-vdW-DF2 missed our pass mark (0.2 eV and 25%, with differences under 50% off and 85% right in sign). RPBE met it. Trends between faces are barely tested. No measured case had a halogen, a precursor or a large ligand, or was on Mo or a silicide.", "That check is of clean faces. Among spectators only two values were checked, water's binding among O on Ru and CO's barrier to burning among O on Rh (with 0.44 of a layer, against the measured 0.5), and the mean absolute error was 0.18 eV (20% of the mean size) in rev-vdW-DF2, 0.33 (37%) in r²SCAN+rVV10, 0.18 (21%) in optB88-vdW and 0.27 (30%) in RPBE. These are too few for a pass.", "A lower arrangement may exist. A fragment that is no step's reactant has seldom had such a start.", "Of 161 random states and tops on covered faces, a search twice as long from another seed found one lower by over 0.1 eV for 29 (18%), by 1.12 eV at most, and only a higher one for 25. It found one for 1 of the 2 that had none.", "In 14 random cases with no spin in the narrower cells, VASP's r²SCAN+rVV10 gave the saddles' heights over their two ends within 0.008 eV of this program's on average (1.0% of their mean size), and 0.04 eV at worst."], "outcome": "The top is a saddle that was converged on DFT's forces, with a negative curvature along its mode. DFT relaxations from its two sides gave the structures before and after it. Those could stop at 0.05 eV/Å, so either may be a shelf and no true minimum.", "top_above_the_reactants_eV": {"covered": {"rev-vdW-DF2": 1.03, "r²SCAN+rVV10": 0.84, "optB88-vdW": 1.16, "RPBE": 1.95, "range": "1.11 eV, 89% of their mean size (0.32 eV without RPBE)"}, "clean": {"rev-vdW-DF2": 0.55, "r²SCAN+rVV10": 0.54, "optB88-vdW": 0.66, "RPBE": 0.7}}, "top_above_the_free_molecule_eV": {"covered": {"rev-vdW-DF2": 0.38, "r²SCAN+rVV10": 0.1, "optB88-vdW": 0.41, "RPBE": 1.97, "range": "1.87 eV, 262% of their mean size (0.31 eV without RPBE)", "signs": "agree"}, "clean": {"rev-vdW-DF2": -1.26, "r²SCAN+rVV10": -1.52, "optB88-vdW": -1.15, "RPBE": 0.21}}, "rise_of_the_top_from_the_clean_face_eV": {"rev-vdW-DF2": 1.64, "r²SCAN+rVV10": 1.62, "optB88-vdW": 1.56, "RPBE": 1.76, "range": "0.20 eV, 12% of their mean size (0.08 eV without RPBE)", "signs": "agree"}, "rates": {"about": "By transition-state theory, at kT/h over the highest in free energy of the top and the two sides, with no tunnelling, diffusion or count of equivalent paths. Where two fragments meet, a constant is per site, and is to be multiplied by both coverages. The adsorbate's atoms vibrate harmonically on a rigid slab, with imaginary modes and those under 50 cm⁻¹ raised to that, which understates the entropy of what is loosely bound. They leave out the layer's own vibrations and the entropy of its arrangements. The products apart have no energy here, so no rise to them is counted.", "°C": [200, 300, 400], "forward": {"rev-vdW-DF2_zero_point_change_to_the_top_eV": -0.15, "rev-vdW-DF2_prefactor_over_the_top_at_300_°C_per_s": "1.3e+11", "log10_rate_constant_per_s": {"rev-vdW-DF2": [1.8, 3.4, 4.6], "r²SCAN+rVV10": [3.7, 5.0, 5.9], "optB88-vdW": [0.3, 2.2, 3.5], "RPBE": [-8.1, -4.7, -2.4], "range": [11.8, 9.7, 8.3], "range_without_RPBE": [3.4, 2.8, 2.4]}}, "from_the_gas": {"about": "Of an ideal gas that is trapped at every collision, and then either leaves or takes this step, on 15 sites a nm². It assumes a free way to where the path begins, which may be a ready hole in the layer, so the real chance may be orders of magnitude lower.", "collisions_per_site_and_s_at_10_Pa": [10000.0, 9500.0, 8700.0], "log10_chance_per_collision_if_the_way_in_is_free": {"rev-vdW-DF2": [-8.4, -7.7, -7.3], "r²SCAN+rVV10": [-5.4, -5.3, -5.2], "optB88-vdW": [-8.8, -8.1, -7.5], "RPBE": [-25.4, -21.8, -19.2], "range": [20.0, 16.5, 14.0], "range_without_RPBE": [3.4, 2.8, 2.3]}}}, "in_rev-vdW-DF2": {"apart": {"(CH3)2NNH2*": "it lies clear of the slab", "H*": "H to 3 Ru"}, "along_the_path": {"before": {"eV_against_the_top_on_the_structures_mesh": -0.7, "parting_C6–H8_Å": 1.11, "bonded": "N to 1 Ru"}, "top": {"eV_against_the_top_on_the_structures_mesh": 0.0, "parting_C6–H8_Å": 1.46, "bonded": "C to 1 Ru; H to 2 Ru; N to 1 Ru"}, "after": {"eV_against_the_top_on_the_structures_mesh": -0.53, "parting_C6–H8_Å": 2.27, "bonded": "C to 1 Ru; H to 3 Ru; N to 1 Ru"}}, "at_the_top": {"bonds_to_the_slab_Å": {"C6–Ru(s)": [2.33], "H8–Ru(s)": [1.73, 2.0], "N10–Ru(s)": [2.19]}, "own_bonds_Å": {"C1–N5": 1.46, "N5–C6": 1.46, "N5–N10": 1.45}, "bader_charge_e": -0.13, "bader_charges_e": {"C1": 0.33, "N5": -0.64, "C6": 0.14, "N10": -0.67}, "work_function_eV": {"the_layer_alone": 2.71, "with_it": 2.27}, "wavenumbers_cm-1": "897i 79 121 176 190 236 257 287 356 478 542 580 645 748 798 952 1041 1057 1090 1109 1177 1203 1258 1384 1403 1429 1435 1551 1631 2795 2804 2948 2998 3007 3176 3350", "to_the_nearest_spectators_Å": ["H12–N(l) 2.28", "H11–N(l) 2.34", "H7–N(l) 2.43"], "structure_Å": "C1 0.00 0.00 4.08; H2 0.89 0.61 4.35; H3 0.07 -0.97 4.59; H4 -0.90 0.52 4.44; N5 -0.09 -0.24 2.64; C6 1.05 -0.99 2.13; H7 0.85 -2.06 2.22; H8 1.71 -0.23 1.07; H9 1.97 -0.76 2.72; N10 -0.24 1.02 1.95; H11 -1.15 1.42 2.22; H12 0.50 1.69 2.22; Ru(s) 1.06 -1.21 -0.19; Ru(s) 2.38 1.13 -0.22; Ru(s) -0.29 1.05 -0.24; N(l) 2.35 2.57 1.22; N(l) -2.91 2.61 1.23; N(l) 1.06 -4.27 1.22"}}, "notes": ["(CH3)2NNH2* is bound differently on the clean face (N to 1 Ru (×2)), so the two faces' values are of unlike states."], "run_times": ["a search for a fragment's layers with the learned potential PET-MAD (104 atoms): 1,012 s on 16 vCPUs (AMD EPYC).", "anneals by molecular dynamics, and relaxations with a learned potential, and not DFT (84 atoms): 112 s on one shared H100.", "relaxations with a learned potential, and not DFT (84 atoms): 1 s on one shared H100.", "rev-vdW-DF2 relaxation of a slab in our DFT code, 5 runs (84 atoms): 34 to 99 s each on 16 vCPUs (AMD EPYC, Intel Xeon).", "rev-vdW-DF2 single point on a slab in our DFT code, with a search for lower electronic states, 4 runs (84 to 96 atoms): 19 to 269 s each on 16 vCPUs (AMD EPYC).", "a search for a fragment's poses with the learned potential PET-MAD (76 atoms): 376 s on 16 vCPUs (AMD EPYC).", "a search for a step's saddles with the learned potential PET-MAD, 2 runs (76 to 96 atoms): 800 to 1,117 s each on 16 vCPUs (AMD EPYC).", "a search for a fragment's poses among spectators with the learned potential PET-MAD (96 atoms): 333 s on 16 vCPUs (AMD EPYC).", "rev-vdW-DF2 search for a saddle and its ends in our DFT code, with the learned potential PET-MAD choosing the steps (96 atoms): 671 s on 16 vCPUs (Intel Xeon).", "r²SCAN+rVV10 single point on a slab in our DFT code, with a search for lower electronic states, 2 runs (84 to 96 atoms): 136 to 335 s each on 16 vCPUs (AMD EPYC, Intel Xeon).", "optB88-vdW single point on a slab in our DFT code, with a search for lower electronic states, 2 runs (84 to 96 atoms): 39 to 114 s each on 16 vCPUs (AMD EPYC, Intel Xeon).", "RPBE single point on a slab in our DFT code, with a search for lower electronic states, 2 runs (84 to 96 atoms): 45 to 140 s each on 16 vCPUs (AMD EPYC, Intel Xeon).", "rev-vdW-DF2 force constants of an adsorbate by finite differences in our DFT code, 2 runs (96 atoms): 535 to 824 s each on 16 vCPUs (AMD EPYC)."]}